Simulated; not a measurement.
{"formula": "SrHf2F10", "space_group": "C2/c", "property": "large polarons", "method": {"name": "r²SCAN, by Fröhlich's model and Feynman's solution of it, from the band masses, the Born charges and the vibrations at Γ", "program": "dft", "known_error": "In our tests on six simple semiconductors and halides, the electrons' coupling lay within 20% of the value that follows from measurements in five (listed by Devreese, arXiv:cond-mat/0004497) and was half of it in CuCl (whose measured phonon we took from memory), and holes, edges of d or f bands and compounds of Pb, Bi or Po weren't tested."}, "notes": ["Spin–orbit coupling is left out. Where an edge is made of the levels of Hf, other than s levels, it can change that carrier's mass severalfold, and the other values change with the mass.", "Masses are in electron masses, at the polar phonons' energy from each band edge, and α is the Fröhlich coupling. The model leaves out short-range forces, which can trap a carrier whatever its α.", "The remaining notes are on the crystal's structure and ground state.", "The gap of a halide in r²SCAN is typically 25 to 35% too narrow, by our tests."], "values": {"electron_frohlich_coupling": 13.7, "electron_polaron_binding_meV": null, "electron_polaron_mass_m_e": null, "hole_frohlich_coupling": 17.8, "hole_polaron_binding_meV": null, "hole_polaron_mass_m_e": null, "mean_longitudinal_polar_phonon_meV": 41}, "structure": {"cell": {"a": 5.783, "b": 15.683, "c": 8.727, "beta": 106.35}, "sites": [["Sr", "4e", 0, 0.0703, 0.25], ["Hf", "8f", 0.1865, 0.3477, 0.0864], ["F", "4e", 0, 0.3111, 0.25], ["F", "4e", 0, 0.8024, 0.25], ["F", "8f", 0.1315, 0.3634, 0.5692], ["F", "8f", 0.1352, 0.2116, 0.0696], ["F", "8f", 0.1893, 0.06, 1.0263], ["F", "8f", 0.2424, 0.4434, 0.2397]], "relaxed_in": "r²SCAN", "starting_structure": "a guess, made by putting other elements into a known structure and scaling its cell"}, "ground_state": {"method": "r²SCAN", "program": "dft", "energy_above_hull_meV_per_atom": 24, "magnetic_order": "none"}, "notes_on_the_results": {"notes": ["ε∞ is 2.24 and ε₀ is 7.86, and 1/ε∞ − 1/ε₀, as a mean over directions, is 0.319. The longitudinal polar modes that screen most lie between 15 and 75 meV. One mean stands for them only roughly.", "Electrons, at Γ: the conductivity mass is 3.7, and α uses ⟨√m⟩² = 5.0. Summed over the polar modes, α is 13.69, and with a mean phonon of 41 meV the length √(ħ/2mω) is 4.3 Å. The polaron is bound by 942 meV, and its mass is 4300. With the band's anisotropy, the coupling adds to the polaron's mass, to first order, as α = 19.26 would in a round band. By direction and band, the masses run from about 1.8 to 110 or more, so one mass stands for them only roughly. The polaron's binding and mass count as no value, since so strongly coupled a carrier may well trap itself and hop, which a large polaron's model doesn't describe. Many carriers would lie further from the edge than the band was followed, so the conductivity mass and the polaron's mass are rough.", "Holes, at Γ: the conductivity mass is 8.7, and α uses ⟨√m⟩² = 8.2. Summed over the polar modes, α is 17.82, and with a mean phonon of 41 meV the length √(ħ/2mω) is 3.4 Å. The polaron is bound by 1490 meV, and its mass is 20000. With the band's anisotropy, the coupling adds to the polaron's mass, to first order, as α = 22.46 would in a round band. By direction and band, the masses run from about 2.7 to 18 or more, so one mass stands for them only roughly. The polaron's binding and mass count as no value, since so strongly coupled a carrier may well trap itself and hop, which a large polaron's model doesn't describe. Many carriers would lie further from the edge than the band was followed, so the conductivity mass and the polaron's mass are rough.", "Each band within 0.12 eV of an edge is calculated out to 0.4 Å⁻¹ from it, and interpolated smoothly between the calculated directions. The conductivity mass is from the carriers' mean squared speed in those bands, by Boltzmann's weights. Their kT is set to two fifths of the phonons' energy, so that a parabolic band's current would be carried at that energy.", "For the coupling and the range of masses, a band is taken as a parabola in each direction, which understates α and the polaron's mass where it flattens further out. Where it doesn't reach the phonons' energy, the parabola is fitted where it comes nearest to that, and is rough. In the coupling, a split-off band counts by its Boltzmann factor at 300 K, or is left out if it's over 0.04 eV away and flat in some direction. A polaron's mass is the conductivity mass times the factor that Feynman's whole solution gives for the ellipsoid that best fits its band."]}, "run_times": {"this_property": ["r²SCAN DFPT Γ-point phonons, permittivity and Born charges with their ground state (26 atoms, 24 k-points, further k-points of its own for the field's response): 1.9 min on 16 vCPUs (Intel Xeon).", "r²SCAN single point with band energies (26 atoms, 24 k-points, bands at 105 k-points): 22 s on 16 vCPUs (Intel Xeon).", "Together these used 36 vCPU-minutes."]}}